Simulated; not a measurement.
{"formula": "Ba2Mg6Ag3", "space_group": "P-62m", "property": "Bader charges", "method": {"name": "r²SCAN, with Bader's analysis of the density", "program": "our DFT code", "known_error": "In our tests on over 100 crystals, our DFT code's and VASP's mean charges of an element differed by 0.01 e in the median, and by about 0.3 e at most, in perchlorates, where our DFT code's match a calculation with all the electrons."}, "notes": ["Sites are numbered by element in the order of the structure's list, and are given only where an element's atoms differ by 0.05 e or more.", "A Bader charge is not an oxidation state: in a salt it's usually smaller, and in an alloy it also counts how the atoms share the space.", "Our own script averages the atoms' charges, and gives any maximum of the density on a bond between two like atoms of a non-metal or metalloid to those atoms.", "Electrons between the atoms, as in an electride, count as an atom's unless the density has a maximum there."], "structure": {"cell": {"a": 8.687, "c": 4.693}, "sites": [["Ba", "2c", "1/3", "2/3", 0], ["Mg", "3f", 0.2005, 0, 0], ["Mg", "3g", 0.724, 0, 0.5], ["Ag", "3g", 0.3794, 0, 0.5]], "relaxed_in": "r²SCAN", "starting_structure": "a calculated one from the Alexandria database"}, "values": {"mean_charges_e": {"Ba": 1.19, "Mg": 0.73, "Ag": -2.25}, "charges_of_unlike_sites_e": {"Mg1": 0.45, "Mg2": 1.01}, "mean_basin_volumes_Å3": {"Ba": 30.7, "Mg": 17.4, "Ag": 47.0}}, "ground_state": {"method": "r²SCAN", "program": "our DFT code", "energy_above_hull_meV_per_atom": 87, "magnetic_order": "none"}, "run_times": {"this_property": ["Our DFT code, r²SCAN single point with Bader charges (11 atoms, 396 k-points): 71 s on 4 vCPUs (Intel Xeon)."]}}